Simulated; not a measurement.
{"material": "anatase TiO₂ with 4 Hf for Ti in 8 formula units, with its cations in a quasi-random order, stress-free", "wanted": "its permittivity, soft modes and gap, as a capacitor's dielectric", "series": ["anatase TiO₂ with 4 M for Ti in 8 formula units, with its cations in a quasi-random order, stress-free: M changes", "anatase TiO₂ with n times 1 Hf for Ti, with its cations in a quasi-random order, stress-free: the share changes"], "method": "Plane-wave PAW DFT in VASP 6.6.1 (a patched build, r10), at 0 K and without spin, in a neutral periodic cell, Ti₄Hf₄O₁₆. It has a cutoff of 600 eV, mostly the GW potentials, a correction for Pulay stress, and 8 k-points, moved a quarter of a step off Γ. Its cations' order is the one in that cell whose pair correlations are nearest to a random alloy's. The learned potential PET-MAD searched for distortions from 34 shaken starts, and PBEsol relaxed its lowest 3 minima and went on from the lowest. As the cell repeats, its added Hf atoms form endless sheets of sites under 4 Å apart. Each functional relaxed the atoms and the lattice itself, and went on downhill wherever a vibration at Γ was unstable, alone or with a strain, whose stiffness was taken from the learned potential. So only distortions with this cell's period were tried. Force constants are by central differences: along all 69 directions in PBEsol, and along the soft and polar ones (15 in r²SCAN+rVV10 and 19 in the LDA) in the others, with PBEsol's between the rest. Optical permittivities and Born charges are by perturbation theory, which VASP doesn't have for meta-GGAs. So each permittivity that is labelled r²SCAN+rVV10 has that functional's structure and forces, but PBEsol's optical part and Born charges on that structure. For fields of 1 MV/cm, the atoms are relaxed at fixed strain under the field's forces on their zero-field Born charges, with the symmetry that the field leaves. Gaps are on a finer mesh through Γ. A hybrid's is for the r²SCAN+rVV10 structure, as PBEsol's gap there plus the hybrid's change from it on a coarse mesh. The dielectric-dependent hybrid is PBE0 with its share of exact exchange set to 1 over PBEsol's mean optical permittivity there.", "definitions": "Permittivities are relative and at fixed strain, for one domain with classical ions at 0 K, and have no part from moving walls, hopping defects or carriers. a, b and c are the conventional axes of the ideal anatase structure, as this cell deforms them. Where it shears them, values along a, b and c are along the three perpendicular directions that lie nearest to them. A mean is a third of the trace. A numerical range is for every force constant being 0.1 eV/Å² stiffer or softer, and a permittivity is given as over a value where a direction that carries a dipole is too flat to resolve. The permittivity between two fields is the change in electric displacement over the change in field, each applied to the relaxed cell. An axis's soft mode is the lowest transverse vibration that gives at least a tenth of the ions' permittivity along it, or else the one that gives most. Where several give about a tenth, a slight change in the forces can change which that is. A negative frequency is an imaginary one. A polar distortion is one that allows a polarisation which the ions on their ideal sites wouldn't, and may be only a dopant's off-centring. Shifts are from the nearest ideal sites, less the anions' mean shift. Their polarisation has no part from the electrons, and includes that of the atoms that move around a dopant or vacancy, which isn't ferroelectricity. Space groups hold within 0.012 Å, and coordinations are Hoppe's effective ones. A cell's framework is the bonds of the cations on Ti's sites, up to 1.3 times each one's mean length. The cell counts as its phase while it keeps most of the ideal framework's bonds, gains few others, and keeps roughly its shape, so it may be tilted, distorted, or rebuilt around a dopant.", "known_errors": ["Against measurements, where the first method is judged by marks that were set beforehand. In these checks alone, a cell with any polar distortion counts as having a 1/ε of 0, since none of the measured crystals is ferroelectric.", "1/ε of rutile, anatase, SnO₂ and GeO₂ at room temperature, in r²SCAN+rVV10, PBEsol and the LDA: 7 values are off by a mean 27%, 31% and 21%, or with signs −23%, −31% and −19% (mark 20%). That misses.", "1/ε of rutile, titanates and BaZrO₃ under 50 K, in r²SCAN+rVV10, PBEsol and the LDA: 6 values are off by a mean 32%, 49% and 31%, or with signs −27%, −49% and −2.7% (mark 20%). That misses.", "1/ε between undoped oxides or their axes, in r²SCAN+rVV10, PBEsol and the LDA: 20 changes are off by 23%, 24% and 26% of their mean size (mark 50%); the sign is right in 20, 20 and 20 of 20 (mark 80%). That passes. Scored again afterwards, with each polar cell's own permittivity: 20 changes are off by 24%, 26% and 26% of their mean size; the sign is right in 20, 19 and 20 of 20.", "1/ε with doping or alloying, in rutile, perovskites and MgO, where Al in rutile has only a sign, in r²SCAN+rVV10, PBEsol and the LDA: 7 changes are off by 132%, 122% and 136% of their mean size (mark 50%); the sign is right in 8, 5 and 7 of 10 (mark 80%). That misses. Scored again afterwards, with each polar cell's own permittivity: 7 changes are off by 62%, 72% and 63% of their mean size; the sign is right in 8, 6 and 7 of 10.", "SrTiO₃'s permittivity between ±1 MV/cm at room temperature, from a fit that is probably extrapolated, and which of two directions in rutile a field lowers more, in r²SCAN+rVV10, PBEsol and the LDA: 1 value is off by 39%, 54% and 17%, or with signs 39%, 54% and 17% (mark 30%); the sign is right in 1, 1 and 1 of 1 (mark 100%). That misses.", "Undoped oxides' soft modes at room temperature, in r²SCAN+rVV10, PBEsol and the LDA: 11 values are off by a mean 17%, 27% and 15%, or with signs −14%, −27% and −9% (mark 15%). That misses.", "Undoped oxides' lattice constants at room temperature, in r²SCAN+rVV10, PBEsol and the LDA: 12 values are off by a mean 0.2%, 0.3% and 1.2%, or with signs −0.2%, −0.3% and −1.2% (mark 0.5%). That passes.", "Undoped oxides' optical permittivity, which for the first method is PBEsol's on its structure, in r²SCAN+rVV10, PBEsol and the LDA: 7 values are off by a mean 15%, 16% and 15%, or with signs 15%, 16% and 15% (mark 10%). That misses.", "Undoped oxides' gaps, mostly optical ones, in HSE06, the dielectric-dependent hybrid, r²SCAN+rVV10, PBEsol and the LDA: 18 values are off by a mean 8%, 6%, 29%, 42% and 40%, or with signs −2.6%, 3.0%, −29%, −42% and −40% (mark 10%); 11 changes are off by 38%, 20%, 38%, 48% and 43% of their mean size (mark 50%); the sign is right in 10, 11, 10, 9 and 10 of 11 (mark 80%). That passes.", "A ferroelectric cell's permittivity is that of one frozen domain. So a dopant or strain that makes it more polar can lower it here, and yet raise it at room temperature, by bringing the Curie point nearer. No such permittivity has a check against measurements.", "A finer k-mesh moved a soft mode's force constant by up to 0.1 eV/Å² in rutile, anatase and SrTiO₃, which is about 3% of a permittivity of 100, and 30% of one of 1,000. Equivalent axes can differ by as much. Four cases were repeated whole on finer meshes, which moved their gaps by under 1%.", "In the first 63 repeats in Quantum ESPRESSO, with other potentials, PBEsol's 1/ε differed by a median 3%. Soft crystals differed more: KTaO₃'s permittivity was about 330 here and 2,500 there, and BaO's 109 and 75.", "A doped cell is one arrangement, and not an average over them. So the arrangement, and the cell's shape, can decide the sign of a change, and of a trend with the share.", "The learned potential slightly favours polar forms. Of the first 135 cells that were searched again from another seed, two ended lower, by 1 and 4 meV per formula unit. "], "doubts": ["Some of these results are doubtful; see the notes after them."], "static_permittivity_along_a_b_c": {"r²SCAN+rVV10": [58.0, 58.0, 21.0], "PBEsol": [49.8, 49.8, 22.1], "LDA": [115, 115, 19.0]}, "mean_static_permittivity": {"r²SCAN+rVV10": 45.7, "PBEsol": 40.6, "LDA": 83.3}, "principal_static_permittivities": {"r²SCAN+rVV10": [16.9, 45.4, 74.7], "PBEsol": [17.4, 39.0, 65.3], "LDA": [16.9, 108, 125]}, "optical_permittivity_along_a_b_c": {"PBEsol on the r²SCAN+rVV10 structure": [5.38, 5.38, 4.97], "PBEsol": [5.35, 5.35, 4.96], "LDA": [5.45, 5.45, 4.99]}, "along b (the most polarisable axis in PBEsol)": {"static_permittivity's_numerical_range": {"r²SCAN+rVV10": [53.8, 65.4], "PBEsol": [47.2, 54.1], "LDA": [93.1, "no upper bound"]}, "permittivity_between_fields_of_±1_MV_per_cm": {"r²SCAN+rVV10": 82.9, "PBEsol": 87.4, "LDA": 73.9}, "polarisation_gained_in_each_field_uC_per_cm2": {"r²SCAN+rVV10": [3.52, 10.99], "PBEsol": [3.29, 12.0], "LDA": [4.49, 8.42]}, "energy_stored_in_each_field_J_per_cm3": {"r²SCAN+rVV10": [1.59, 2.25], "PBEsol": [1.52, 2.14], "LDA": [1.85, 2.1]}}, "soft_mode_along_a_b_c_per_cm": {"r²SCAN+rVV10": [39, 39, 94], "PBEsol": [40, 40, 94], "LDA": [29, 29, 346]}, "its_share_of_the_ions'_permittivity": {"r²SCAN+rVV10": [0.17, 0.17, 0.14], "PBEsol": [0.11, 0.11, 0.17], "LDA": [0.16, 0.16, 0.24]}, "the_cell's_lowest_and_highest_optical_vibration_per_cm": {"PBEsol": [40, 856]}, "gap_eV": {"r²SCAN+rVV10": 2.68, "PBEsol": 2.34, "LDA": 2.21, "HSE06": 3.85, "dielectric-dependent hybrid": 4.04}, "dielectric-dependent_hybrid's_share_of_exact_exchange": 0.191, "space_group": {"r²SCAN+rVV10": "P2_1, with a polar distortion", "PBEsol": "P2_1, with a polar distortion", "LDA": "P2_1, with a polar distortion"}, "a_b_c_A": {"r²SCAN+rVV10": [3.883, 3.883, 10.043], "PBEsol": [3.88, 3.88, 10.072], "LDA": [3.848, 3.848, 10.009]}, "angles_deg": {"r²SCAN+rVV10": [89.8, 89.8, 89.9], "PBEsol": [89.8, 89.8, 89.9], "LDA": [89.8, 89.8, 89.9]}, "volume_per_formula_unit_A3": {"r²SCAN+rVV10": 37.85, "PBEsol": 37.91, "LDA": 37.05}, "mean_polar_shift_of_Ti_along_a_b_c_A": {"r²SCAN+rVV10": [-0.029, 0.029, 0.0], "PBEsol": [-0.034, 0.034, 0.0], "LDA": [-0.012, 0.012, 0.0]}, "polarisation_of_the_ions'_shifts_by_formal_charges_uC_per_cm2": {"r²SCAN+rVV10": 3.0, "PBEsol": 3.5, "LDA": 1.5}, "what_explains_them_in_r²SCAN+rVV10": {"by_element": {"Hf": {"mean_bond_A": 2.058, "shortest_bond_A": 2.01, "coordination": 5.9, "largest_shift_A": 0.12, "mean_PBEsol_born_charge_along_a_b_c_e": [5.55, 5.55, 5.39]}, "Ti": {"mean_bond_A": 1.961, "shortest_bond_A": 1.901, "coordination": 5.9, "largest_shift_A": 0.11, "mean_PBEsol_born_charge_along_a_b_c_e": [6.07, 6.07, 5.06]}, "O": {"largest_shift_A": 0.16, "mean_PBEsol_born_charge_along_a_b_c_e": [-2.91, -2.91, -2.61]}}, "framework's_bonds": {"ideal": 48, "lost": 0, "new": 0}, "valence_edge": {"over_the_mean_potential_at_the_oxygen_cores_eV": 122.23, "elements'_shares": {"O": 0.97}}, "conduction_edge": {"over_the_mean_potential_at_the_oxygen_cores_eV": 124.92, "elements'_shares": {"Ti": 0.94}}}, "changes": {"from": "anatase TiO₂, stress-free", "1000 over the mean static permittivity": {"r²SCAN+rVV10": 0.9, "PBEsol": 5.3, "LDA": -10.4, "methods_agree_on_the_sign": "no"}, "the permittivity between fields of ±1 MV/cm along the most polarisable axis": {"r²SCAN+rVV10": 25.6, "PBEsol": 24.8, "LDA": 20.8, "methods_agree_on_the_sign": "yes"}, "the gap, in eV": {"r²SCAN+rVV10": 0.13, "PBEsol": 0.2, "LDA": 0.1, "HSE06": 0.16, "dielectric-dependent hybrid": 0.54, "methods_agree_on_the_sign": "yes"}}, "r²SCAN+rVV10_structure": {"cell_A": [[3.885, 3.885, 0.011], [3.881, -3.881, 0.0], [-0.012, -0.012, -10.043]], "fractional_positions": {"Hf": "0.9960 0.5019 0.5000; 0.5040 0.0019 0.5000; 0.2478 0.2526 0.2383; 0.2522 0.7526 0.7617", "Ti": "0.9936 0.9852 0.0005; 0.7530 0.2518 0.7608; 0.7470 0.7518 0.2392; 0.5064 0.4852 0.9995", "O": "0.9916 0.5108 0.2856; 0.9938 0.4935 0.7145; 0.9898 0.0056 0.8046; 0.5062 0.9935 0.2855; 0.2535 0.2496 0.0318; 0.2510 0.2531 0.4472; 0.5084 0.0108 0.7144; 0.9885 0.9959 0.1956; 0.2490 0.7531 0.5528; 0.2465 0.7496 0.9682; 0.5115 0.4959 0.8044; 0.7524 0.2499 0.5575; 0.7490 0.7501 0.0379; 0.7476 0.7499 0.4425; 0.7510 0.2501 0.9621; 0.5102 0.5056 0.1954"}}, "notes_on_the_results": {"doubts": ["In the LDA a vibration that carries a dipole is so soft that the static permittivity along b (the most polarisable axis in PBEsol) is uncertain by more than 20%.", "In r²SCAN+rVV10, PBEsol and the LDA a field of 1 MV/cm seems to switch the cell to another polarisation or form, which may even lie slightly lower, so the permittivity between the fields includes that jump, and may not be reversible.", "In r²SCAN+rVV10, PBEsol and the LDA the cell is polar, so its permittivity may be a frozen ferroelectric's, and far from that at room temperature."]}, "run_times": ["a search with the learned potential PET-MAD (24 atoms): 213 s on 16 vCPUs (AMD EPYC).", "PBEsol relaxation in VASP, 4 runs (24 atoms): 219 to 420 s each on 16 vCPUs (AMD EPYC, Intel Xeon).", "PBEsol forces on displaced atoms in VASP, 3 runs (24 atoms): 1,171 to 1,671 s each on 16 vCPUs (AMD EPYC).", "r²SCAN+rVV10 relaxation in VASP (24 atoms): 1,016 s on 16 vCPUs (AMD EPYC).", "PBEsol permittivity and Born charges by perturbation theory in VASP, 2 runs (24 atoms): 551 to 644 s each on 16 vCPUs (AMD EPYC, Intel Xeon).", "r²SCAN+rVV10 forces on displaced atoms in VASP, 3 runs (24 atoms): 484 to 1,414 s each on 16 vCPUs (AMD EPYC).", "r²SCAN+rVV10 relaxation under constant forces in VASP, 4 runs (24 atoms): 642 to 1,251 s each on 16 vCPUs (AMD EPYC, Intel Xeon).", "r²SCAN+rVV10 levels on a fine mesh in VASP (24 atoms): 408 s on 16 vCPUs (AMD EPYC).", "PBEsol relaxation under constant forces in VASP, 2 runs (24 atoms): 204 to 1,024 s each on 16 vCPUs (AMD EPYC).", "PBEsol levels on a fine mesh in VASP, 2 runs (24 atoms): 213 to 221 s each on 16 vCPUs (Intel Xeon).", "LDA relaxation in VASP (24 atoms): 565 s on 16 vCPUs (Intel Xeon).", "LDA forces on displaced atoms in VASP, 2 runs (24 atoms): 453 to 1,031 s each on 16 vCPUs (AMD EPYC, Intel Xeon).", "LDA permittivity and Born charges by perturbation theory in VASP (24 atoms): 504 s on 16 vCPUs (AMD EPYC).", "LDA relaxation under constant forces in VASP, 2 runs (24 atoms): 158 to 531 s each on 16 vCPUs (AMD EPYC, Intel Xeon).", "LDA levels on a fine mesh in VASP (24 atoms): 313 s on 16 vCPUs (AMD EPYC).", "HSE06 single point in VASP (24 atoms): 798 s on 32 vCPUs (AMD EPYC).", "dielectric-dependent hybrid single point in VASP (24 atoms): 913 s on 32 vCPUs (AMD EPYC)."]}